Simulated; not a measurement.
{"material": "amorphous TeO₂", "defect": "F in place of O", "method": "These results are calculated by density functional theory, in the hybrid HSE06 unless a key names another functional. The film is modelled by 6 periodic cells, with no surface, which were chosen from 8 for a low energy and a wide gap. First the learned potential PET-MAD-S 1.6 quenched them from the melt at about 50 K/ps, with springs to keep hot anions from pairing. r²SCAN then aged each by keeping whichever of over 100 local disturbances lowered it, and r²SCAN+rVV10 relaxed it to zero stress. Plain r²SCAN then relaxed its atoms once more. Each site is a random O atom of a cell. The film only relaxes about the defect, and isn't melted or annealed with it, so an impurity that was there during growth may be bonded otherwise. Our plane-wave PAW DFT code relaxed each charge at fixed volume and spin, first in r²SCAN (500 eV) from distorted starts and from the neighbouring charges' structures, and then in HSE06 (450 eV) from the best of those, at Γ. Spin–orbit coupling and zero-point motion are left out. Charged cells have Kumagai and Oba's correction, and vertical levels that of Gake et al., both in our own code, with the film's dielectric constants from perturbation theory in r²SCAN, at Γ in one to three of its cells.", "known_error": "In our tests, mostly on vacancies, H and main-group guests in oxides and nitrides, a site's thermodynamic level in HSE06 moved by 0.05 eV in VASP at the same structures (root mean square), by 0.2 in a cell four times as large, and by 0.2 with 60% more starts, which moved a mean of six sites by 0.1. Most hardly moved, and a few by 1 eV or more. Those starts moved HSE06's vertical levels by 0.4 eV, and formation energies in both HSE06 and r²SCAN by 0.2, apart from two sites in Si₃N₄. Where we compared them, HSE06's gaps of such cells lay from about 1.5 eV under measured ones (SiO₂ and AlN) to about 1 over (Nb₂O₅), so whether a level near an edge is in a real film's gap isn't settled.", "check_against_measurements": "In HSE06, eleven vertical levels in amorphous oxides were 0.9 eV from measured absorption, photoemission and detrapping energies (root mean square), which misses our bar of 0.6, though an absorption also has the attraction that these leave out. The error in a change was 1.2 eV, against 2.1 for predicting none. HSE06's thermodynamic levels in two silicate glasses failed against redox potentials in melts: under 80% of pairs were in order, and changes were worse than predicting none. A melt compensates each charge and these cells don't, and the errors follow the defect's charge, by about 1 eV for each unit.", "definitions": "A level is the Fermi level at which two relaxed charges are equal in energy, whatever barrier lies between them. A vertical level keeps the atoms of its first charge, and has no attraction between electron and hole. Each method's edges are its own highest filled and lowest empty levels of the same cell with nothing added. They can be tail states, and they and the film's own traps can lie on the miscoordinated atoms that a fast quench leaves. U is the level at which a charge gains an electron less that at which it loses one. It is given only at sites where every carrier is on or beside the defect, so its mean needn't be the difference of the mean levels. A carrier counts as spread if under about half of it lies in a sphere of 15 atoms' volume. So small a cell can't hold a shallow, hydrogen-like state. A state with no unpaired electron is spin-restricted. Each method has its own state of each charge, which is the lowest that it found, except that one with a spread carrier has to be 0.7 eV lower to count, and one with a carrier trapped elsewhere 0.5 eV. Charges that weren't tried can be lower, as the film itself can trap further carriers. A bond is any contact within 0.45 Å of the covalent radii's sum that no third atom bridges at over 80°. Formation energies have the Fermi level at the method's own valence edge, and exchange atoms with F₂ molecules and O₂ molecules. They leave out what the glass itself gained, where undoing the defect shows a gain. An atom's spin or share is that in its Voronoi cell.", "charges_tried": ["+1", "0", "−1"], "site": "4 of 6", "place_angstrom": [4.67, 8.63, 0.32], "bonds_of_the_O_that_was_there_in_r2scan": "Te at 1.88, Te at 2.36, Te at 2.42 Å", "the_host_cells_atoms_by_number_of_bonds_in_r2scan": {"O": {"1": 3, "2": 59, "3": 6}, "Te": {"3": 8, "4": 15, "5": 11}}, "structure_before_relaxing_made_from_the_r2scan_host": {"lattice_angstrom": [[12.537, -0.058, 0.458], [-0.056, 11.544, 0.26], [0.458, 0.265, 11.559]], "positions_angstrom": {"O1": [10.78, 6.25, 7.0], "O2": [3.38, 7.62, 10.24], "O3": [12.35, 3.47, 6.59], "O4": [8.45, 5.75, 5.36], "O5": [10.99, 3.39, 11.59], "O6": [0.16, 9.71, 6.45], "O7": [2.92, 10.2, 11.82], "O8": [7.01, 1.0, 10.24], "O9": [11.35, 1.76, 4.79], "O10": [3.28, 4.28, 3.96], "O11": [6.28, 2.68, 6.14], "O12": [9.64, 2.76, 2.69], "O13": [7.9, 2.53, 0.79], "O14": [8.27, 0.73, 6.98], "O15": [9.73, 3.59, 6.33], "O16": [2.31, -0.44, 7.22], "O17": [4.28, 2.74, 9.45], "O18": [11.48, 2.67, 8.94], "O19": [4.43, 6.4, 12.42], "O20": [1.34, 10.95, 2.54], "O21": [1.52, 6.46, 3.62], "O22": [1.85, 5.16, 6.07], "O23": [5.46, 1.57, 0.75], "O24": [4.84, 11.61, 3.21], "O25": [7.72, 4.66, 2.72], "O26": [6.37, 2.29, 3.36], "O27": [4.58, 11.33, 9.63], "O28": [5.67, 8.5, 7.51], "O29": [2.14, 4.3, 10.76], "O30": [10.29, 7.3, 3.62], "O31": [10.35, 7.36, 0.86], "O32": [10.05, 8.6, 7.93], "O33": [11.82, 0.86, 2.49], "O34": [3.6, 8.21, 2.86], "O35": [6.98, 10.05, 10.44], "O36": [2.9, 8.18, 7.57], "O37": [9.63, 0.25, 1.19], "O38": [6.56, 9.25, 3.88], "O39": [3.01, 2.3, 0.75], "O40": [5.58, 5.67, 7.06], "O41": [5.93, 11.35, 5.8], "O42": [8.91, 8.07, 10.22], "O43": [6.93, 10.94, 1.59], "O44": [7.34, 8.33, 0.96], "O45": [5.19, 3.94, 1.49], "O46": [10.16, 10.73, 6.66], "O47": [1.02, 9.2, 9.26], "O48": [8.82, 2.9, 9.76], "O49": [11.47, 10.47, 4.43], "O50": [7.74, 7.01, 8.02], "O51": [1.34, 2.24, 2.89], "O52": [12.22, 9.39, 1.2], "O53": [3.96, 9.32, 5.34], "O54": [3.1, 5.12, 8.42], "O55": [9.08, 9.53, 2.62], "O56": [1.91, 1.06, 9.57], "O57": [4.04, 6.66, 5.15], "O58": [2.25, 2.69, 7.28], "O59": [9.95, 11.22, 9.35], "O60": [6.67, 5.86, 0.29], "O61": [8.89, 8.91, 5.25], "O62": [5.78, 4.79, 4.5], "O63": [1.53, 4.6, 1.81], "O64": [11.48, 7.15, 9.66], "O65": [12.71, 0.88, 6.87], "O66": [0.73, 7.44, 10.99], "O67": [10.93, 4.95, 2.21], "Te68": [3.86, 4.52, 10.01], "Te69": [11.04, 2.03, 6.73], "Te70": [0.45, 0.61, 3.63], "Te71": [7.11, 2.78, 10.92], "Te72": [6.55, 11.16, 3.78], "Te73": [8.9, 10.4, 8.1], "Te74": [4.1, 9.6, 7.18], "Te75": [10.44, 2.04, 10.33], "Te76": [5.58, 5.74, 1.83], "Te77": [5.58, 11.17, 11.2], "Te78": [6.41, 1.03, 6.96], "Te79": [9.97, 0.86, 2.95], "Te80": [11.49, 6.75, 2.25], "Te81": [1.1, 4.16, 7.5], "Te82": [0.91, 10.87, 0.69], "Te83": [8.3, 8.12, 3.68], "Te84": [2.99, 7.88, 0.73], "Te85": [4.61, 2.18, 2.3], "Te86": [9.21, 4.03, 1.27], "Te87": [3.28, 1.3, 8.41], "Te88": [4.22, 4.83, 5.76], "Te89": [11.85, 8.58, 10.97], "Te90": [7.32, 3.64, 4.33], "Te91": [8.41, 10.08, 0.89], "Te92": [2.71, 7.94, 4.46], "Te93": [1.26, 2.94, 0.89], "Te94": [0.41, 11.0, 7.84], "Te95": [10.24, 5.22, 5.53], "Te96": [9.75, 6.88, 8.78], "Te97": [1.85, 7.46, 9.15], "Te98": [1.41, 4.57, 3.79], "Te99": [6.65, 7.13, 6.54], "Te100": [11.05, 9.24, 5.81], "Te101": [7.05, 8.03, 10.84], "F102": [4.67, 8.63, 0.32]}}, "gap_in_hse06_ev": 3.91, "gap_in_r2scan_ev": 3.1, "levels": [{"charges": "+1/0", "above_valence_edge_in_hse06_ev": 3.23, "below_conduction_edge_in_hse06_ev": 0.68, "above_valence_edge_in_r2scan_ev": 2.18, "notes_on_hse06": ["Here the spin changes on the atoms beside the F, and hardly on the F itself."]}, {"charges": "0/−1", "above_valence_edge_in_hse06_ev": 1.65, "below_conduction_edge_in_hse06_ev": 2.26, "above_valence_edge_in_r2scan_ev": 1.6, "notes_on_hse06": ["Here a carrier lies mainly on the film's atoms beyond the defect's first neighbours at charge −1, in a trap that the film has anyway or that the defect made."]}, {"charges": "+1/−1", "above_valence_edge_in_hse06_ev": 2.44, "below_conduction_edge_in_hse06_ev": 1.47, "above_valence_edge_in_r2scan_ev": 1.89, "notes_on_hse06": ["Here a carrier lies mainly on the film's atoms beyond the defect's first neighbours at charge −1, in a trap that the film has anyway or that the defect made."]}], "vertical_levels": [{"from_charge": "0", "to_charge": "+1", "above_valence_edge_in_hse06_ev": 1.15, "below_conduction_edge_in_hse06_ev": 2.75}, {"from_charge": "0", "to_charge": "−1", "above_valence_edge_in_hse06_ev": 3.79, "below_conduction_edge_in_hse06_ev": 0.12}], "states_in_hse06": [{"charge": "+1", "unpaired_electrons": 0, "lowest_of_the_charges_tried_at_fermi_levels": "below 2.44 eV", "formation_energy_in_hse06_ev": -3.15, "formation_energy_in_r2scan_ev": -2.64, "correction_included_in_hse06_ev": 0.04, "bonds_of_the_added_F": "Te at 1.93 Å", "unpaired_electrons_tried_in_either_method": [0], "starts": {"HSE06": 2, "r²SCAN": 9}, "largest_force_ev_per_angstrom": 0.043, "relaxed_positions_of_atoms_that_moved_over_0.15_angstrom": {"O2": [3.32, 7.57, 10.45], "O7": [2.83, 9.91, 11.96], "O27": [4.59, 11.53, 9.72], "O34": [3.4, 8.25, 2.91], "O36": [2.95, 8.2, 7.76], "O53": [3.82, 9.27, 5.39], "Te77": [5.71, 11.33, 11.21], "Te82": [0.9, 10.73, 0.75], "Te84": [2.77, 7.69, 0.94], "Te92": [2.62, 7.85, 4.54], "F102": [4.48, 8.51, 0.6]}}, {"charge": "0", "unpaired_electrons": 1, "carriers": "on or beside the defect", "formation_energy_in_hse06_ev": 0.08, "formation_energy_in_r2scan_ev": -0.46, "bonds_of_the_added_F": "Te at 2.07 Å", "atoms_with_most_spin": [{"atom": "Te84", "spin": 0.56, "from_the_added_atom_angstrom": 2.6, "bonds": "O at 2.04, O at 2.11, O at 2.13, O at 2.21 Å"}], "other_minima": [{"uncorrected_energy_over_this_in_hse06_ev": -0.43, "unpaired_electrons": 1, "carriers": "some trapped elsewhere in the film"}], "unpaired_electrons_tried_in_either_method": [1], "starts": {"HSE06": 3, "r²SCAN": 18}, "largest_force_ev_per_angstrom": 0.029, "relaxed_positions_of_atoms_that_moved_over_0.15_angstrom": {"O2": [3.19, 7.44, 10.46], "O7": [2.7, 9.94, 11.83], "O8": [7.13, 1.11, 10.27], "O19": [4.24, 6.28, 12.62], "O20": [1.24, 10.85, 2.5], "O21": [1.38, 6.31, 3.71], "O27": [4.69, 11.57, 9.77], "O31": [10.26, 7.23, 0.84], "O34": [3.21, 8.21, 3.0], "O36": [2.93, 8.17, 7.79], "O41": [5.99, 11.34, 5.64], "O43": [7.02, 10.96, 1.44], "O44": [7.55, 8.36, 0.88], "O47": [0.89, 9.11, 9.31], "O48": [8.86, 3.05, 9.79], "O51": [1.43, 2.1, 2.87], "O52": [12.02, 9.28, 1.22], "O53": [3.69, 9.29, 5.43], "O56": [2.03, 1.05, 9.79], "O58": [2.19, 2.68, 7.49], "O60": [6.51, 5.98, 0.28], "O63": [1.44, 4.48, 1.88], "O66": [0.56, 7.33, 10.98], "Te77": [5.81, 11.34, 11.27], "Te82": [0.76, 10.71, 0.66], "Te84": [2.6, 7.68, 0.94], "Te87": [3.36, 1.35, 8.61], "Te89": [11.69, 8.46, 10.92], "Te92": [2.52, 7.79, 4.65], "F102": [5.07, 8.44, 0.46]}}, {"charge": "−1", "unpaired_electrons": 0, "carriers": "some trapped elsewhere in the film", "lowest_of_the_charges_tried_at_fermi_levels": "above 2.44 eV", "formation_energy_in_hse06_ev": 1.73, "formation_energy_in_r2scan_ev": 1.15, "correction_included_in_hse06_ev": 0.09, "bonds_of_the_added_F": "Te at 1.93 Å", "trapped_pairs": [{"what": "a pair of electrons", "mainly_on": [{"atom": "Te78", "share": 0.56, "from_the_added_atom_angstrom": 6.7, "bonds": "O at 1.93, O at 1.97 Å"}]}], "other_minima": [{"uncorrected_energy_over_this_in_hse06_ev": 0.87, "unpaired_electrons": 0, "carriers": "on or beside the defect"}], "unpaired_electrons_tried_in_either_method": [0, 2], "starts": {"HSE06": 2, "r²SCAN": 23}, "largest_force_ev_per_angstrom": 0.022, "relaxed_positions_of_atoms_that_moved_over_0.15_angstrom": {"O1": [10.82, 6.35, 6.87], "O2": [3.38, 7.58, 10.41], "O6": [-0.05, 9.75, 6.66], "O7": [2.85, 9.88, 12.08], "O10": [3.22, 4.1, 3.93], "O11": [6.16, 2.63, 5.83], "O14": [8.22, 1.0, 7.13], "O18": [11.58, 2.8, 8.96], "O19": [4.43, 6.34, 12.64], "O20": [1.24, 10.85, 2.71], "O21": [1.55, 6.3, 3.5], "O26": [6.55, 2.2, 3.24], "O27": [4.57, 11.52, 9.84], "O29": [2.2, 4.12, 10.8], "O31": [10.18, 7.48, 0.91], "O32": [9.87, 8.64, 7.87], "O34": [3.27, 8.24, 2.88], "O36": [3.04, 8.23, 7.65], "O38": [6.45, 9.15, 3.76], "O39": [3.05, 2.11, 0.84], "O40": [5.56, 5.65, 6.91], "O41": [5.65, 10.9, 5.87], "O43": [7.04, 11.02, 1.25], "O46": [9.96, 10.86, 6.68], "O47": [1.07, 9.1, 9.46], "O48": [8.96, 2.93, 9.82], "O49": [11.4, 10.56, 4.6], "O53": [3.78, 9.18, 5.27], "O54": [3.15, 5.2, 8.55], "O57": [4.02, 6.54, 4.95], "O59": [9.81, 11.39, 9.38], "O62": [5.74, 4.7, 4.32], "O63": [1.48, 4.44, 1.76], "O66": [0.46, 7.29, 11.25], "Te70": [0.34, 0.56, 3.75], "Te71": [7.26, 2.85, 10.91], "Te72": [6.38, 10.98, 4.14], "Te73": [8.67, 10.79, 8.11], "Te74": [4.3, 9.74, 6.97], "Te75": [10.61, 2.12, 10.37], "Te77": [5.81, 11.3, 11.3], "Te78": [6.6, 2.01, 7.61], "Te80": [11.45, 6.87, 2.17], "Te82": [0.92, 10.71, 0.86], "Te84": [2.77, 7.64, 0.96], "Te85": [4.76, 2.09, 2.31], "Te87": [3.39, 1.2, 8.54], "Te88": [4.19, 4.74, 5.64], "Te92": [2.56, 7.74, 4.53], "Te93": [1.32, 2.73, 0.89], "Te96": [9.76, 6.91, 8.63], "Te97": [2.07, 7.5, 9.07], "Te98": [1.38, 4.4, 3.7], "Te100": [10.87, 9.31, 5.99], "F102": [4.49, 8.44, 0.62]}}]}